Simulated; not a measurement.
{"step": "Si–O + a free H atom → Si• + H–O", "site": "one of the stack's own Si–O bonds", "place": "2.7 Å into the amorphous SiO₂ from interface 1, amorphous La₂O₃ under amorphous SiO₂", "stack": "amorphous La₂O₃ on amorphous SiO₂", "series": ["the reactions of one bond (at Si124–O60, one of the stack's own Si–O bonds) in a stack of amorphous La₂O₃ on amorphous SiO₂, by the reagent"], "model": "The clean cell has 195 atoms and is 11.0 × 11.0 Å in the plane. It repeats 13 Å of amorphous La₂O₃ and 13 Å of amorphous SiO₂, with no vacuum. The periodic stack has 13 Å of amorphous La₂O₃ and 13 Å of amorphous SiO₂, with two abrupt interfaces and no hydrogen. Both glasses were melted and quenched together, with walls to keep their cations from mixing, on the learned potential NEP89, and then annealed on the learned potential PET-MAD, while a restraint kept the layers from polarising along the normal. This one was chosen from 8 that r²SCAN relaxed, by their energies, gaps, built-in fields and odd coordinations. r²SCAN aged it by keeping whichever of 280 local disturbances lowered it, and relaxed its atoms and its period at a fixed area. It is one model of many possible local structures.", "method": "Plane-wave PAW DFT in our DFT code, with waves that fade out about a cutoff of 510 eV and end at 561, the one k-point (¼, ¼, ¼) and 0.01 eV of Gaussian smearing. A model of springs sketched routes for this step, with its possible partners and the sides from which they meet. PET-MAD and another learned potential followed those, and proposed 2 routes. The meta-GGA r²SCAN took a single point at each one's top, and relaxed the ends of each, with all atoms free in a fixed lattice. It ran a climbing-image nudged elastic band of five inner images on 1 of them. The screened hybrid HSE06 then relaxed that route's ends and band again. The values in the double range-separated hybrid HISS and the long-range corrected hybrid LC-ωPBE are single points on HSE06's structures. The values in r²SCAN+rVV10 and the GGA RPBE are single points on r²SCAN's structures. The periodic images of each stage's fitted dipole are removed by this study's own model of layered dielectrics. Every functional's start, top and end were solved with a search for lower electronic states. This is one step at one site of one model, and another mechanism can be lower. The energies have no vibrations, tunnelling or temperature.", "known_errors": "Against 10 measured activation energies of H₂'s reaction with dangling bonds and of the H's loss, with zero-point terms, HSE06 was 0.35 eV off on average (16% of their size). That missed our marks, but beat predicting no change between like cases. The others' mean misses were: HISS 0.36 eV (17%), r²SCAN 0.39 eV (18%). At the Si and Ge of a channel, its barriers counted from H₂ in the gas were on average 0.33 eV too low (21%), and its energies to free an H atom 0.48 eV too high (18%). Some of the measured barriers count from H₂ dissolved in the oxide, which could move that first error by 0.1 eV (6%) either way. Those are all in Si, SiGe, SiC or SiO₂, and no other material's, passivant's or step's energy was checked. In 162 cases drawn at random, a wider search from another seed found a top over 0.1 eV lower in r²SCAN for 11, by up to 1.05 eV (65% of its barrier). In 124 cases, VASP's r²SCAN barrier on the same structures differed by 0.01 eV on average (0.9%).", "notes": ["In HSE06 and r²SCAN the program warned that an end may lie above its minimum, which would make the barrier from it too low.", "In HSE06 and r²SCAN an atom over 5 Å away moves by over 0.4 Å between the ends, so the energies may include a change in the stack itself.", "In HSE06 the path from the start has to climb at least 0.27 eV out of a well past the top, which is more than its barrier. So no rate is given that way.", "In HSE06 the path passes a well of at least 0.27 eV, so it is more than one step, and only one of its tops was climbed.", "In HSE06 the path dips at least 0.14 eV under its end on that side of the top, so the barrier from that dip is higher.", "In r²SCAN the path from the end has to climb at least 0.57 eV out of a well past the top, which is more than its barrier. So no rate is given that way.", "In r²SCAN the path passes a well of at least 0.57 eV, so it is more than one step, and only one of its tops was climbed.", "In r²SCAN the path dips at least 0.57 eV under its start on that side of the top, so the barrier from that dip is higher.", "An H lies between its bonds at only one of HSE06's and r²SCAN's tops. So r²SCAN's zero-point terms may not suit the hybrids' barriers, and neither the hybrids' rates nor an isotope ratio is given.", "In RPBE the top's final energy lies 0.03 eV under an end's, which stands for it."], "conventions": "The reaction energy is the end's less the start's. Each is this route's own local minimum, with the reactants or the products side by side, and their lowest form can lie well under it. Atoms keep their numbers in the clean stack, but for added ones and the site's own H, which follow those, and z runs across the layers. Each near atom is given in one periodic image, so a bond may cross the cell's edge. An IAO charge is an atom's charge in our DFT code's intrinsic atomic orbitals.", "bonds_in_HSE06": {"broken": ["O60–Si124"], "formed": ["La5–O183", "La36–H196", "O60–H196"]}, "barrier_eV": {"HSE06": 0.06, "HISS": 0.08, "LC-ωPBE": 0.09, "r²SCAN": 0.12, "r²SCAN+rVV10": 0.11, "RPBE": 0.0}, "reverse_barrier_eV": {"HSE06": 0.35, "HISS": 0.28, "LC-ωPBE": 0.27, "r²SCAN": 0.31, "r²SCAN+rVV10": 0.28, "RPBE": 0.4}, "reaction_energy_eV": {"HSE06": -0.29, "HISS": -0.2, "LC-ωPBE": -0.18, "r²SCAN": -0.19, "r²SCAN+rVV10": -0.17, "RPBE": -0.4}, "eV over the neutral site alone and a free H atom": {"start": {"HSE06": 0.29, "HISS": 0.27, "LC-ωPBE": 0.27, "r²SCAN": 0.08, "r²SCAN+rVV10": 0.0, "RPBE": 0.44}, "top": {"HSE06": 0.35, "HISS": 0.35, "LC-ωPBE": 0.36, "r²SCAN": 0.21, "r²SCAN+rVV10": 0.11, "RPBE": 0.44}, "end": {"HSE06": 0.0, "HISS": 0.07, "LC-ωPBE": 0.09, "r²SCAN": -0.11, "r²SCAN+rVV10": -0.17, "RPBE": 0.04}}, "agreement_of_the_functionals": {"spread_of_the_barrier": "0.12 eV, where HSE06's barrier is 0.06 eV", "all_give_the_reaction_energy_one_sign": true}, "paths": {"HSE06": {"distance_along_it_angstrom": [0.0, 2.16, 4.25, 6.64, 7.5, 9.44, 11.57], "uncorrected_energy_eV": [0.0, 0.06, -0.05, -0.42, -0.28, -0.15, -0.29], "lengths_angstrom": {"La5–O183": [3.79, 3.73, 3.37, 3.34, 3.58, 3.19, 2.94], "La36–H196": [4.0, 3.26, 2.7, 3.07, 3.05, 2.94, 2.54], "O60–Si124": [1.68, 1.68, 1.68, 1.68, 1.68, 2.0, 2.89], "O60–H196": [2.48, 2.95, 3.46, 2.45, 2.48, 2.38, 1.0]}}, "r²SCAN": {"distance_along_it_angstrom": [0.0, 2.51, 4.5, 6.49, 8.42, 10.16, 11.63], "uncorrected_energy_eV": [0.0, -0.02, -0.09, -0.57, 0.12, -0.08, -0.19], "lengths_angstrom": {"La5–O183": [3.77, 3.68, 3.26, 3.27, 3.53, 3.02, 2.97], "La36–H196": [3.98, 2.83, 2.61, 3.11, 2.87, 2.84, 2.54], "O60–Si124": [1.68, 1.68, 1.68, 1.68, 1.72, 2.59, 2.88], "O60–H196": [2.48, 2.82, 3.31, 2.44, 2.44, 2.17, 1.0]}}}, "hydrogen's_vibrations_in_r²SCAN": {"moving_atoms_with_all_others_held": ["H196"], "harmonic_modes_per_cm": {"start": [238, 464, 616], "top": [539, 781, 3203], "end": [782, 1231, 2943]}, "note": "The top's unstable mode needs atoms that are held here, so it isn't among these, and the top's zero-point term keeps a mode too many.", "zero_point_energy_to_add_eV": {"barrier": {"H": 0.199, "D": 0.141}, "reverse_barrier": {"H": -0.027, "D": -0.019}, "reaction_energy": {"H": 0.226, "D": 0.16}}}, "electrons_in_HSE06": {"gap of amorphous La₂O₃, eV": 4.72, "start": {"iao_charges": {"H196": 0.01, "O60": -0.89, "Si124": 1.81}, "hirshfeld_spins": {"H196": 0.67}, "localised orbitals over the valence edge of amorphous La₂O₃": [{"eV": 4.81, "spin": "down", "filling": 0.0, "largest_shares": {"H196": 0.57}}]}, "top": {"iao_charges": {"H196": -0.02, "O60": -0.9, "Si124": 1.82}, "hirshfeld_spins": {"H196": 0.59, "O157": 0.12}, "localised orbitals over the valence edge of amorphous La₂O₃": [{"eV": 0.36, "spin": "up", "filling": 1.0, "largest_shares": {"H196": 0.52, "O157": 0.24}}, {"eV": 4.62, "spin": "down", "filling": 0.0, "largest_shares": {"H196": 0.52, "O157": 0.09}}]}, "end": {"iao_charges": {"H196": 0.38, "O60": -0.8, "Si124": 1.38}, "hirshfeld_spins": {"Si124": 0.57, "O46": 0.09}, "localised orbitals over the valence edge of amorphous La₂O₃": [{"eV": 1.15, "spin": "up", "filling": 1.0, "largest_shares": {"Si124": 0.52, "O46": 0.1, "O172": 0.1}}, {"eV": 4.26, "spin": "down", "filling": 0.0, "largest_shares": {"Si124": 0.46, "O172": 0.09, "O46": 0.09}}]}}, "ends_in_HSE06": {"start": [{"atom": "H196", "bonds_angstrom": {}}, {"atom": "O60", "bonds_angstrom": {"Si99": 1.668, "Si124": 1.676, "La36": 2.769}, "bond_angles_degrees": [116.1, 121.0, 122.8]}, {"atom": "Si124", "bonds_angstrom": {"O46": 1.605, "O172": 1.613, "O148": 1.62, "O60": 1.676}, "bond_angles_degrees": [104.3, 105.9, 108.1, 108.9, 113.7, 116.1]}], "end": [{"atom": "H196", "bonds_angstrom": {"O60": 0.997, "La36": 2.542}, "bond_angles_degrees": [80.6]}, {"atom": "O60", "bonds_angstrom": {"H196": 0.997, "Si99": 1.631}, "bond_angles_degrees": [113.2]}, {"atom": "Si124", "bonds_angstrom": {"O46": 1.631, "O148": 1.632, "O172": 1.644}, "bond_angles_degrees": [105.8, 110.2, 113.2]}]}, "near_atoms_in_HSE06_angstrom": {"start": {"H196": [0.59, -0.84, 1.83], "O157": [1.21, -1.27, -0.43], "O46": [-1.99, -0.08, 1.04], "Si102": [-2.44, 1.23, 0.18], "O60": [-0.98, -2.63, 1.13], "Si120": [2.65, -1.21, 0.3], "O161": [2.85, 0.2, 1.09], "O136": [1.03, 1.36, 2.66], "Si101": [2.24, 1.59, 1.61], "Si124": [-2.27, -1.61, 1.45], "La36": [-0.24, -2.86, -1.53], "O63": [-2.94, 0.74, -1.26], "O80": [2.96, -2.36, 1.4], "Si99": [-0.25, -3.56, 2.3], "O172": [-3.55, -2.14, 0.63], "O148": [-2.39, -1.62, 3.06], "O133": [-0.54, -0.06, 4.21], "Si96": [0.72, 0.93, 4.18], "O183": [-3.62, 2.14, 0.88], "O150": [-0.03, -2.59, 3.58], "Si111": [-1.15, -1.53, 4.11], "O145": [1.18, -4.18, 1.89], "O181": [-2.53, -3.89, -1.09], "O151": [1.51, -4.51, -1.13], "Si106": [-3.91, -3.34, -0.47], "Si113": [2.78, -3.81, 2.07], "O43": [-1.35, -4.69, 2.65], "La5": [-2.5, 4.65, -1.72]}, "top, those over 0.1 Å from the start": {"H196": [0.0, 0.0, 0.0], "O157": [1.29, -1.4, -0.41], "O46": [-2.1, -0.01, 1.15], "O60": [-0.97, -2.53, 1.15], "O136": [1.01, 1.25, 2.63], "O80": [3.02, -2.34, 1.48]}, "end, those over 0.1 Å from the start": {"H196": [0.27, -2.23, 0.77], "O157": [1.14, -1.25, -0.26], "O46": [-2.88, 0.43, 1.38], "Si102": [-2.51, 1.48, 0.19], "O60": [-0.33, -3.01, 0.95], "Si124": [-2.53, -1.16, 1.3], "La36": [-0.32, -2.85, -1.62], "O63": [-2.9, 0.84, -1.22], "O80": [2.81, -2.33, 1.55], "Si99": [0.01, -3.79, 2.34], "O172": [-3.76, -1.98, 0.57], "O148": [-2.27, -1.64, 2.83], "O133": [-0.44, -0.13, 4.07], "O183": [-3.36, 2.86, 0.44], "O150": [0.07, -2.66, 3.5], "Si111": [-1.07, -1.6, 3.93], "O145": [1.46, -4.48, 2.24], "O181": [-2.57, -3.69, -1.16], "Si106": [-3.97, -3.2, -0.54], "Si113": [2.93, -3.77, 2.25], "O43": [-1.21, -4.81, 2.61], "La5": [-2.62, 4.76, -1.68]}}, "other_routes_in_r²SCAN": ["Its start had the H atom bonded to the stack, and not free."], "run_times": ["r²SCAN relaxation in our DFT code (195 atoms): 94 s on 16 vCPUs (AMD EPYC).", "r²SCAN single point with a search for lower states in our DFT code (195 atoms): 114 s on 16 vCPUs (AMD EPYC).", "sketches of the reaction's routes from a model of springs: 4 s on 2 vCPUs (Intel Xeon).", "searches for saddles and their ends with a learned potential, and not DFT (196 atoms): 45 s on one shared H100.", "r²SCAN single point in our DFT code, 2 runs (196 atoms): 124 to 128 s each on 16 vCPUs (Intel Xeon, Intel Xeon 6975P-C).", "r²SCAN relaxation of a reaction's end in our DFT code, 4 runs (196 atoms): 266 to 1,121 s each on 16 vCPUs (Intel Xeon, Intel Xeon 6975P-C).", "search of the reaction's routes with the learned potential PET-MAD (196 atoms): 826 s on 16 vCPUs (AMD EPYC).", "r²SCAN elastic band in our DFT code (196 atoms): 12,836 s on 16 vCPUs (Intel Xeon).", "r²SCAN relaxation of a reaction's end in our DFT code, 2 runs (196 atoms): 16 to 18 s each on one H100.", "r²SCAN single point with a search for lower states in our DFT code, 3 runs (196 atoms): 13 to 15 s each on one H100.", "HSE06 relaxation in our DFT code (195 atoms): 438 s on 16 vCPUs (AMD EPYC).", "HSE06 single point with a search for lower states in our DFT code (195 atoms): 28 s on one H200.", "HSE06 relaxation of a reaction's end in our DFT code, 2 runs (196 atoms): 27 to 29 s each on one H100.", "HSE06 elastic band in our DFT code (196 atoms): 585 s on one H100.", "HSE06 single point with a search for lower states in our DFT code, 3 runs (196 atoms): 33 to 42 s each on one H100.", "HISS single point with a search for lower states in our DFT code, 3 runs (196 atoms): 44 to 55 s each on one H100.", "HISS single point with a search for lower states in our DFT code (195 atoms): 43 s on one H200.", "RPBE single point with a search for lower states in our DFT code, 3 runs (196 atoms): 12 to 13 s each on one H100.", "RPBE single point with a search for lower states in our DFT code (195 atoms): 129 s on 16 vCPUs (Intel Xeon 6975P-C).", "r²SCAN+rVV10 single point with a search for lower states in our DFT code, 3 runs (196 atoms): 13 to 15 s each on one H100.", "r²SCAN+rVV10 single point with a search for lower states in our DFT code (195 atoms): 275 s on 16 vCPUs (AMD EPYC 9755).", "LC-ωPBE single point with a search for lower states in our DFT code, 4 runs (195 to 196 atoms): 63 to 80 s each on one H100.", "r²SCAN displacements of hydrogen in our DFT code, 3 runs (196 atoms): 268 to 786 s each on 16 vCPUs (AMD EPYC, Intel Xeon)."]}